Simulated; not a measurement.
{"formula": "Cs5CrCl8", "space_group": "Cmmm", "property": "relaxed structure and formation energy", "method": {"name": "r²SCAN+U+rVV10 (U = 1 eV on Cr)", "program": "dft", "known_error": "On oxides and halides with a U in our tests, it missed measured formation enthalpies by 0.03 eV per atom and volumes by 2% on average. Its competing phases and elements may have used any of our builds. Put on one zero, their energies agreed within 0.13 meV per atom in nine of ten, but about one magnetic run in fifty ended in another state."}, "notes": ["A learned potential took the relaxation's first steps, and DFT finished it. No distortion of lower symmetry was looked for, except any that an order of spins or orbitals brings, so the crystal may be unstable against one.", "The hull is built from a list of measured and predicted phases of these elements, in the same method. Most of those were relaxed by a learned potential and then loosely by DFT, which in a few left the potential's cell as it was.", "The energies of the metals with a U, and of O₂, F₂ and Cl₂, each have a shift that is fitted to measured formation enthalpies.", "A label such as Cs1 counts that element's sites, in the structure's order.", "The formation energy is relative to bcc Cs, Cr's fitted energy and Cl₂'s fitted energy.", "Our list of phases has no other structure of this formula, so none was compared.", "In our tests on five chlorides and bromides, the gap in r²SCAN with a U was up to 1.5 eV too narrow.", "r²SCAN+U+rVV10 can choose the wrong magnetic order, or give one to a crystal that really has none."], "caution": "Some of these results are doubtful; see the notes after them.", "structure": {"cell": {"a": 9.697, "b": 13.202, "c": 9.428}, "sites": [["Cs", "2a", 0, 0, 0], ["Cs", "8m", 0.25, 0.25, 0.2548], ["Cr", "2d", 0, 0, 0.5], ["Cl", "4i", 0, 0.2565, 0], ["Cl", "4j", 0, 0.1812, 0.5], ["Cl", "8o", 0.1739, 0, 0.3225]], "relaxed_in": "r²SCAN+U+rVV10 (U = 1 eV on Cr)", "before_relaxation": {"source": "a guess, made by putting other elements into another crystal's structure, and relaxing or resizing it with learned potentials", "space_group": "Cmmm", "cell": {"a": 9.598, "b": 13.307, "c": 9.598}, "sites": [["Cs", "2a", 0, 0, 0], ["Cs", "8m", 0.25, 0.25, 0.256], ["Cr", "2d", 0, 0, 0.5], ["Cl", "4i", 0, 0.2591, 0], ["Cl", "4j", 0, 0.1805, 0.5], ["Cl", "8o", 0.1756, 0, 0.3247]]}}, "values": {"formation_energy_eV_per_atom": -1.998, "energy_above_hull_meV_per_atom": 89, "band_gap_eV": 3.09, "gap_is_direct": false, "least_direct_gap_eV": 3.11, "density_g_per_cm3": 2.75, "volume_Å3_per_atom": 43.11, "magnetic_order": "ferromagnetic", "kind_of_order_is_decided_in_this_method": false, "net_moment_μB_per_formula_unit": 3.0, "dimensions_of_bonding": 3, "is_polar": false, "nearest_neighbours_Å": {"Cr–Cl": 2.38, "Cs–Cl": 3.39}, "neighbours": {"Cs1": "6 Cl (2 at 3.39 and 4 at 3.48 Å)", "Cs2": "6 Cl (2 at 3.41, 2 at 3.44 and 2 at 3.47 Å)", "Cr": "6 Cl (4 at 2.38 and 2 at 2.39 Å) [CrCl₆ octahedron]", "Cl1": "5 Cs (1 at 3.39 and 4 at 3.41 Å)", "Cl2": "1 Cr at 2.39 Å and 4 Cs at 3.47 Å", "Cl3": "1 Cr at 2.38 Å and 3 Cs (2 at 3.44 and 1 at 3.48 Å)"}, "lowest_mixture_of_other_formulas": [{"formula": "CsCl", "space_group": "Pm-3m", "share_of_atoms": 0.5, "formation_energy_eV_per_atom": -2.285, "structure_is_from": "the Materials Project"}, {"formula": "Cs3Cr2Cl9", "space_group": "P6_3/mmc", "share_of_atoms": 0.5, "formation_energy_eV_per_atom": -1.889, "structure_is_from": "the Materials Project"}], "energy_above_that_mixture_meV_per_atom": 89}, "notes_on_the_results": {"notes": ["Another state ties with parallel spins, which are shown by convention.", "The relaxed crystal is itself among the listed phases, one built by analogy with a form of Li₅CrCl₈.", "The magnetic order is undecided, since the lowest states are too close to rank with confidence. The spins lie 8.2 Å or more apart and hardly couple, so they would be paramagnetic at all but the lowest temperatures.", "The gap depends on the order: in r²SCAN+U+rVV10 and on the same k-points, another state, with opposed spins and no net moment, has a gap that is 0.05 eV wider.", "Occupations of the d shells' natural orbitals, out of 1 for each spin, with U = 1 eV on Cr: Cr, majority 0.98 × 3, 0.37, 0.36 and minority 0.25, 0.24, 0.08 × 3.", "The band gap is indirect, from the zone-boundary point k = (0.5, 0.5, 0.5) to the zone-boundary point k = (0, 1, 0). Both edges of the gap belong to the majority spin. The least direct gap within one spin lies at the zone-boundary point k = (0.5, 0.5, 0.5). Here k is in the reciprocal axes of the conventional cell."]}, "run_times": {"relaxation_and_ground_state": ["The learned potential PET-OMat, first guess at the structure, which DFT may not use (14 atoms): 6 s on 4 vCPUs (AMD EPYC).", "r²SCAN+U+rVV10 single point, 4 runs (14 atoms, 16 k-points, spin-polarised): from 21 s (light settings) to 29 s on 4 vCPUs (Intel Xeon), summing to 94 s.", "r²SCAN+U+rVV10 single point, 5 runs (28 atoms, 8 k-points, spin-polarised, light settings): 12 to 14 s each on 16 vCPUs (Intel Xeon), summing to 63 s.", "r²SCAN+U+rVV10 relaxation, 4 runs (spin-polarised): from 13 s (14 atoms, 60 k-points, 2 steps) to 22 s (28 atoms, 32 k-points, 2 steps) on 16 vCPUs (Intel Xeon), summing to 71 s.", "r²SCAN+U+rVV10 single point (14 atoms, 16 k-points, light settings): 51 s on 4 vCPUs (Intel Xeon).", "r²SCAN+U+rVV10 single point with band energies, 2 runs (14 atoms, 64 k-points, spin-polarised): 14 s (bands at 23 k-points) and 40 s (bands at 42 k-points) on 16 vCPUs.", "Together these used 60 vCPU-minutes."]}}